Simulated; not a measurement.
{"formula": "Sr3Pt3Al", "space_group": "Cmcm", "property": "plasma frequency and Fermi velocity", "method": {"name": "r²SCAN", "program": "The DFT code and BoltzTraP2 26.3.1", "known_error": "In our tests on 28 metals, its plasma frequencies missed the measured ones by 13% in the median and were mostly too high, most of all in the magnets Fe and FeSn, at 1.7 and 2.6 times the measured."}, "notes": ["BoltzTraP2 interpolated the bands from 804 irreducible k-points. The sums over the Fermi surface are at 300 K, without spin–orbit coupling. The plasma frequency is Drude's, unscreened. All electrons are taken to have one mean free path λ, which isn't calculated. Correlations that make electrons heavier are left out."], "values": {"plasma_frequency_eV": 2.92, "rms_fermi_velocity_1e5_m_per_s": 4.24, "resistivity_times_mean_free_path_1e-16_ohm_m2": 26.7, "lowest_plasma_frequency_eV": 2.01, "highest_plasma_frequency_eV": 3.61, "resistivity_times_mean_free_path_along_best_axis_1e-16_ohm_m2": 20.1, "resistivity_times_mean_free_path_along_worst_axis_1e-16_ohm_m2": 43.0}, "structure": {"cell": {"a": 4.238, "b": 11.303, "c": 14.492}, "sites": [["Sr", "4c", 0, 0.0028, 0.25], ["Sr", "8f", 0, 0.2791, 0.607], ["Pt", "4c", 0, 0.3125, 0.25], ["Pt", "8f", 0, 0.4313, 0.0823], ["Al", "4a", 0, 0, 0]], "relaxed_in": "r²SCAN", "starting_structure": "a calculated one from the Alexandria database"}, "ground_state": {"method": "r²SCAN", "program": "dft", "energy_above_hull_meV_per_atom": 29, "magnetic_order": "none"}, "notes_on_the_results": {"notes": ["The plasma frequency is 3.61 eV along a, 2.91 along c and 2.01 along b, with a root mean square of 2.92. On their own k-mesh, these sums have 0.45 states per eV and atom at the Fermi level.", "The resistivity times λ is 20.1 × 10⁻¹⁶ Ω m² along a, 25.4 along c and 43.0 along b, with a harmonic mean of 26.7."]}, "run_times": {"this_property": ["r²SCAN single point with band energies, 7 runs (14 atoms, 180 k-points): from 15 s (bands at 60 k-points) to 48 s (bands at 320 k-points) on 16 vCPUs (AMD EPYC), summing to 4.0 min.", "BoltzTraP2, band interpolation and Boltzmann transport, 4 runs (14 atoms, 7 bands): from 3 s (60 irreducible k-points) to 5 s (804 irreducible k-points) on 4 vCPUs (AMD EPYC), summing to 15 s.", "Together these used 65 vCPU-minutes."]}}